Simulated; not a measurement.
{"formula": "CoH2Br2", "space_group": "C2/m", "property": "Bader charges", "method": {"name": "r²SCAN+U+rVV10 (U = 2.3 eV on Co), with Bader's analysis of the density", "program": "our DFT code", "known_error": "In our tests on over 100 crystals, our DFT code's and VASP's mean charges of an element differed by 0.01 e in the median, and by about 0.3 e at most, in perchlorates, where our DFT code's match a calculation with all the electrons."}, "notes": ["A Bader charge is not an oxidation state: in a salt it's usually smaller, and in an alloy it also counts how the atoms share the space.", "Our own script averages the atoms' charges, and gives any maximum of the density on a bond between two like atoms of a non-metal or metalloid to those atoms.", "The remaining notes are on the crystal's structure and ground state.", "In our tests on five chlorides and bromides, the gap in r²SCAN with a U was up to 1.5 eV too narrow.", "r²SCAN+U+rVV10 can choose the wrong magnetic order, or give one to a crystal that really has none."], "caution": "The crystal's structure or ground state is in some doubt; see the notes after the results.", "values": {"mean_charges_e": {"Co": 1.14, "H": 0.0, "Br": -0.56}, "mean_basin_volumes_Å3": {"Co": 11.4, "H": 10.0, "Br": 32.7}}, "structure": {"cell": {"a": 6.474, "b": 3.743, "c": 8.49, "beta": 90.47}, "sites": [["Co", "2a", 0, 0, 0], ["H", "4i", 0.0498, 0, 0.5223], ["Br", "4i", 0.3316, 0, 0.8303]], "relaxed_in": "r²SCAN+U+rVV10 (U = 2.3 eV on Co)", "starting_structure": "a calculated one from the Alexandria database"}, "ground_state": {"method": "r²SCAN+U+rVV10", "program": "our DFT code", "energy_above_hull_meV_per_atom": 11, "magnetic_order": "ferromagnetic", "kind_of_order_is_decided_in_this_method": false}, "notes_on_the_results": {"notes": ["The basins leave out 6% of the cell, where the density is under 0.001 electrons per bohr³.", "The remaining notes are on the crystal's structure and ground state.", "The magnetic order is undecided, since the lowest states are too close to rank with confidence."]}, "run_times": {"this_property": ["Our DFT code, r²SCAN+U+rVV10 single point with Bader charges (5 atoms, 384 k-points, spin-polarised): 19 s on 4 vCPUs (AMD EPYC)."]}}